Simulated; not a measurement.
{"step": "C2H2* → 2 CH*", "face": "NiAl(110)", "about": "Part of a network of reactions for the thermal atomic layer deposition of NiAl on itself. The slab was cut from the crystal at rev-vdW-DF2's lattice (a = 2.881 Å), and is 6.2 Å thick, with its lowest 50% of atoms held and Al and Ni outermost. In rev-vdW-DF2 it had the lowest surface energy of 8 endings of 5 low-index faces that aren't polar, each in its smallest cell, at chemical potentials midway between those of the film's equilibria with its two neighbouring solids. In rev-vdW-DF2's tests of this slab with Cl, CO and an adatom, a finer k-mesh than the energies' moved an energy of adsorption by up to 0.02 eV (1.2%), a wider cell (where the site was the same) by 0.01 eV (1.1%), and more held layers by 0.04 eV (2.9%), where the percentages are of those energies' mean size.", "method": "Plane-wave PAW DFT in our DFT code. rev-vdW-DF2 made the structures and vibrations, from starts that learned potentials proposed, and r²SCAN+rVV10, optB88-vdW and RPBE are single points on those structures. optB88-vdW is close kin to rev-vdW-DF2, so their agreement shows little, and RPBE has no dispersion, so it binds large fragments too weakly. A star marks what is adsorbed. Each fragment is alone in its cell on a clean face, where a film that grows is crowded and rough. Energies are electronic, with no zero-point energy unless they say so. The slab is Al32Ni32, with its lowest 32 atoms held, in a cell of 0.94 nm² by 22.5 Å, with a dipole correction. Its k-mesh is 2×2 shifted for structures and 3×3 for energies, which are extrapolated from a Gaussian smearing of 0.2 eV. Each energy had a search for lower electronic states. rev-vdW-DF2's also tested for a magnet, and the other methods have spin only where it found one. Wavenumbers are with the slab held still, so by the reduced mass the stretch of a bond to one of its atoms is too low, by up to about half where that atom is much the lighter. Reactants and products are each at their lowest found, and apart, from runs that aren't among those timed here. Free molecules and solids were relaxed in rev-vdW-DF2 too, in cells and meshes of their own, and each method has one cutoff for them and the slab. Atoms count as bonded within 1.22 times the sum of their covalent radii plus 0.1 Å, and hollows of different stacking aren't told apart.", "search": "The learned potential PET-MAD began 18 scans and 40 guesses with the bonds half made, and refined the lowest, which it also tried at 24 other places. Another learned potential climbed from 32 copies of the lowest tops. DFT tried 1 of the lowest paths, and a lower one may exist. Moves between sites and conformers are taken to be faster than the step. One calculator jumped between all these structures, which is the likely cause of any warning on its trajectory's energy.", "known_errors": ["Against 15 barriers of small molecules on Ru, Rh, Ir and NiAl, derived from measurements (three are those of functionals that match molecular beams, one of them RPBE), the mean absolute error was 0.41 eV (46% of the mean size) in rev-vdW-DF2, 0.50 (55%) in r²SCAN+rVV10, 0.35 (39%) in optB88-vdW and 0.16 (18%) in RPBE. On average rev-vdW-DF2 put the 7 from the gas 0.56 eV (77%) too low, the 5 splittings on the surface 0.29 eV (31%) too low and the 3 recombinations 0.28 eV (22%) too high. In rev-vdW-DF2, 29 differences between them of over 0.2 eV (0.87 on average) were 58% off, and 86% had the right sign. So rev-vdW-DF2 missed our pass mark (0.2 eV and 25%, with differences under 50% off and 85% right in sign). RPBE met it. Trends between faces are barely tested. No measured case had a halogen, a precursor or a large ligand, or was on Mo or a silicide.", "A random 162 steps were searched again on PET-MAD alone, about three times as hard and from another seed. In rev-vdW-DF2 its top was over 0.1 eV lower (about 14% of a typical barrier) in 24, and that much higher in 11. Only 10 of the lower ones were converged saddles that lead to the products, and those were at most 0.5 eV lower.", "As a test of the program alone, VASP made r²SCAN+rVV10 single points on the same structures for 1099 steps of smaller fragments without spin. Its barriers differed from our DFT code's by a mean 0.004 eV (0.6% of their mean size), and by at most 0.03."], "outcome": "The top is a saddle that was converged on DFT's forces, with a negative curvature along its mode. DFT relaxations from its two sides gave the structures before and after it. Those could stop at 0.05 eV/Å, so either may be a shelf and no true minimum.", "top_above_the_reactants_eV": {"rev-vdW-DF2": 1.49, "r²SCAN+rVV10": 1.57, "optB88-vdW": 1.46, "RPBE": 1.54, "range": "0.11 eV, 7% of their mean size (0.11 eV without RPBE)"}, "top_above_the_free_molecule_eV": {"rev-vdW-DF2": -0.66, "r²SCAN+rVV10": -0.88, "optB88-vdW": -0.6, "RPBE": 0.07, "range": "0.95 eV, 172% of their mean size (0.28 eV without RPBE)", "signs": "differ, but only by RPBE's"}, "reaction_energy_eV": {"rev-vdW-DF2": 0.52, "r²SCAN+rVV10": 0.52, "optB88-vdW": 0.5, "RPBE": 0.55, "range": "0.05 eV, 10% of their mean size (0.02 eV without RPBE)", "signs": "agree"}, "rates": {"about": "By transition-state theory, at kT/h over the highest in free energy of the top and the two sides, with no tunnelling, diffusion or count of equivalent paths. Where two fragments meet, a constant is per site, and is to be multiplied by both coverages. The adsorbate's atoms vibrate harmonically on a rigid slab, with imaginary modes and those under 50 cm⁻¹ raised to that, which understates the entropy of what is loosely bound.", "°C": [200, 300, 400], "forward": {"rev-vdW-DF2_zero_point_change_to_the_top_eV": -0.09, "rev-vdW-DF2_prefactor_over_the_top_at_300_°C_per_s": "7.8e+12", "log10_rate_constant_per_s": {"rev-vdW-DF2": [-2.1, 0.6, 2.5], "r²SCAN+rVV10": [-3.0, -0.2, 1.8], "optB88-vdW": [-1.8, 0.8, 2.7], "RPBE": [-2.6, 0.2, 2.1], "range": [1.2, 1.0, 0.9], "range_without_RPBE": [1.2, 1.0, 0.9]}}, "backward": {"rev-vdW-DF2_zero_point_change_to_the_top_eV": 0.0, "rev-vdW-DF2_prefactor_over_the_top_at_300_°C_per_s": "8.6e+12", "log10_rate_constant_per_s": {"rev-vdW-DF2": [2.6, 4.4, 5.7], "r²SCAN+rVV10": [1.7, 3.7, 5.1], "optB88-vdW": [2.7, 4.5, 5.8], "RPBE": [2.5, 4.3, 5.6], "range": [1.0, 0.8, 0.7], "range_without_RPBE": [1.0, 0.8, 0.7]}}, "from_the_gas": {"about": "Of an ideal gas that is trapped at every collision, and then either leaves or takes this step, on 15 sites a nm².", "collisions_per_site_and_s_at_10_Pa": [16000.0, 14000.0, 13000.0], "log10_chance_per_collision": {"rev-vdW-DF2": [0.0, 0.0, 0.0], "r²SCAN+rVV10": [0.0, 0.0, 0.0], "optB88-vdW": [0.0, 0.0, -0.1], "RPBE": [-4.6, -4.5, -4.4], "range": [4.6, 4.5, 4.4], "range_without_RPBE": [0.0, 0.0, 0.1]}}}, "in_rev-vdW-DF2": {"apart": {"C2H2*": "C to 1 Al and 2 Ni (×2)", "CH*": "C to 2 Al and 2 Ni"}, "along_the_path": {"before": {"eV_against_the_top_on_the_structures_mesh": -1.13, "parting_C1–C3_Å": 1.42, "bonded": "C to 1 Al and 2 Ni; C to 2 Al and 1 Ni"}, "top": {"eV_against_the_top_on_the_structures_mesh": 0.0, "parting_C1–C3_Å": 2.2, "bonded": "C to 2 Al and 2 Ni; C to 2 Al and 1 Ni"}, "after": {"eV_against_the_top_on_the_structures_mesh": -0.32, "parting_C1–C3_Å": 2.81, "bonded": "C to 2 Al and 2 Ni (×2)"}}, "at_the_top": {"bonds_to_the_slab_Å": {"C1–Ni(s)": [1.92, 1.94], "C1–Al(s)": [2.12, 2.29], "C3–Ni(s)": [1.98], "C3–Al(s)": [1.98, 1.99]}, "own_bonds_Å": {"C1–H2": 1.1, "C3–H4": 1.1}, "bader_charge_e": -2.32, "bader_charges_e": {"C1": -1.08, "H2": 0.06, "C3": -1.35, "H4": 0.06}, "work_function_eV": {"clean": 4.89, "with_it": 4.65}, "d_band_centre_of_the_bonded_atoms_when_clean_eV": -1.53, "largest_move_of_a_slab_atom_Å": 0.36, "wavenumbers_cm-1": "157i 293 412 447 500 520 698 745 803 890 2984 3031", "structure_Å": "C1 0.00 0.00 0.95; H2 0.06 0.06 2.05; C3 0.43 -2.15 1.17; H4 0.38 -2.17 2.27; Al(s) 1.79 -1.16 0.11; Al(s) -1.58 1.07 0.03; Ni(s) -1.01 -1.39 0.05; Ni(s) 1.05 1.24 -0.06; Al(s) 0.03 -3.71 0.01"}}, "notes": ["No barrier was sought between the gas and its adsorbed state."], "run_times": ["a search for a fragment's poses with the learned potential PET-MAD (68 atoms): 82 s on 16 vCPUs (AMD EPYC).", "a search for a step's saddles with the learned potential PET-MAD (68 atoms): 550 s on 16 vCPUs (AMD EPYC).", "rev-vdW-DF2 search for a saddle and its ends in our DFT code, with the learned potential PET-MAD choosing the steps (68 atoms): 216 s on 16 vCPUs (AMD EPYC).", "rev-vdW-DF2 relaxation of a slab in our DFT code (64 atoms): 23 s on 16 vCPUs (AMD EPYC).", "rev-vdW-DF2 single point on a slab in our DFT code, with a search for lower electronic states, 3 runs (64 to 68 atoms): 11 to 148 s each on 16 vCPUs (AMD EPYC).", "r²SCAN+rVV10 single point on a slab in our DFT code, with a search for lower electronic states, 2 runs (64 to 68 atoms): 68 to 71 s each on 16 vCPUs (AMD EPYC).", "optB88-vdW single point on a slab in our DFT code, with a search for lower electronic states, 2 runs (64 to 68 atoms): 18 to 31 s each on 16 vCPUs (AMD EPYC).", "RPBE single point on a slab in our DFT code, with a search for lower electronic states, 2 runs (64 to 68 atoms): 17 to 36 s each on 16 vCPUs (AMD EPYC, Intel Xeon).", "searches for saddles and their ends with a learned potential, and not DFT (68 atoms): 15 s on one shared H100.", "rev-vdW-DF2 force constants of an adsorbate by finite differences in our DFT code (68 atoms): 169 s on 16 vCPUs (AMD EPYC)."]}